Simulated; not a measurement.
{"formula": "Mn3Co3Si2", "space_group": "R3m", "property": "magnetic ground state among collinear orders", "method": {"name": "r²SCAN", "program": "dft", "known_error": "On metals of V to Ni other than oxides and halides in our tests, it told rightly whether a magnet has a net moment or is an antiferromagnet in 82 of 96, made strong magnets' net moments 14% too large on average, and gave moments to 13 of 22 that have no magnetic order. Its competing phases and elements may have used one too. Put on one zero, their energies agreed within 0.13 meV per atom in nine of ten, but about one magnetic run in fifty ended in another state."}, "notes": ["The moments are spins alone, and a site's is that within a sphere whose radius is about 0.4 of its atom's shortest bond.", "A label such as Mn1 counts that element's sites, in the structure's order.", "The polarisation is averaged over about 0.1 eV.", "r²SCAN puts the magnetic metals Cr, Fe and Co too low in energy beside many of their compounds, so one that has been made can seem unstable, most of all where that element is among its competing phases.", "r²SCAN can give a metal moments that are too large, or that the real one lacks, and can choose the wrong order.", "r²SCAN's large moments on Mn made several metals' volumes over 5% too large in our tests."], "caution": "Some of these results are doubtful; see the notes after them.", "structure": {"cell": {"a": 3.99, "c": 19.508}, "sites": [["Mn", "3a", 0, 0, 0], ["Mn", "3a", 0, 0, 0.1271], ["Mn", "3a", 0, 0, 0.5027], ["Co", "3a", 0, 0, 0.3778], ["Co", "3a", 0, 0, 0.6255], ["Co", "3a", 0, 0, 0.8748], ["Si", "3a", 0, 0, 0.254], ["Si", "3a", 0, 0, 0.748]], "relaxed_in": "r²SCAN", "starting_structure": "a guess, made by putting other elements into another crystal's structure, and relaxing or resizing it with learned potentials"}, "values": {"magnetic_order": "ferrimagnetic", "kind_of_order_is_decided_in_this_method": true, "net_moment_μB_per_formula_unit": 8.0, "magnetisation_T": 1.04, "site_moments_μB": {"Mn1": 3.26, "Mn2": -2.0, "Mn3": 3.06, "Co1": 1.24, "Co2": 1.28, "Co3": 1.33}, "spin_polarisation_at_fermi_level_percent": 100, "whole_band_gap_of_the_insulating_spin_eV": 1.19, "list_of_orders": [{"order": "the ground state's order (spins opposed in none of the Co2–Mn3 pairs at 2.40 Å, none of the Co3–Mn3 pairs at 2.42 Å, none of the Co1–Mn3 pairs at 2.44 Å and all of the Mn2–Mn3 pairs at 2.45 Å)", "energy_meV_per_magnetic_atom": 0}, {"order": "spins opposed in none of the Co2–Mn3 pairs at 2.40 Å, none of the Co3–Mn3 pairs at 2.42 Å, all of the Co1–Mn3 pairs at 2.44 Å and all of the Mn2–Mn3 pairs at 2.45 Å", "energy_meV_per_magnetic_atom": 66}, {"order": "spins opposed in all of the Co2–Mn3 pairs at 2.40 Å, none of the Co3–Mn3 pairs at 2.42 Å, none of the Co1–Mn3 pairs at 2.44 Å and all of the Mn2–Mn3 pairs at 2.45 Å", "energy_meV_per_magnetic_atom": 102}]}, "ground_state": {"method": "r²SCAN", "program": "dft", "energy_above_hull_meV_per_atom": 23}, "notes_on_the_results": {"notes": ["By their coarse meshes of k-points, the list's energies can be several meV off.", "Spins are parallel out to 2.42 Å, and opposed in all of the Mn2–Mn3 pairs at 2.45 Å and in none of the Co1–Mn1 pairs at 2.46 Å.", "This is the lowest state found from 55 collinear starts. The list's distances and energies, per Mn or Co atom, are from rougher runs with fewer k-points, on the structure relaxed from parallel spins. Some spins of a parallel start turned over by themselves, so there is no relaxed parallel state to compare with. One of the rougher runs did end with its spins parallel, at +132 on the list's scale. The list leaves out further states, from +108 up.", "It is a half-metal, with its gap in the minority spin."]}}